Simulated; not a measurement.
{"formula": "LiCo(SO4)F", "space_group": "P-1", "property": "Raman spectrum", "method": {"name": "harmonic modes at Γ, from force constants by displacements in r²SCAN+U, and Raman tensors by perturbation theory in PBEsol, with Placzek's formula for a powder's areas at 532 nm and 300 K, off resonance", "program": "The DFT code, with our own scripts for the modes, their symmetries and their areas", "known_error": "In our tests on 11 magnets with a gap, ten of them with a U, half of 62 measured Raman lines were met within 1.2%, and nine in ten within 3.8%."}, "notes": ["Strongest means of largest area. Widths aren't calculated, and a narrow line may stand taller.", "At third order the DFT code takes a magnet only in a GGA without a U, whose gap is usually far too narrow, and the response may then be several times too large. So the lines' areas, the permittivity and any longitudinal frequency are unsettled, and nothing that rests on them counts as a value.", "Only a few kinds of bond are examined in naming a mode's motion, so it may also stretch others.", "Scattering by magnons is left out.", "The remaining notes are on the crystal's structure and ground state.", "In our tests on oxides, the gap in r²SCAN with a U missed measured ones by 0.5 eV on average, and was about as often too wide as too narrow.", "r²SCAN+U can choose the wrong magnetic order, or give one to a crystal that really has none."], "caution": "Some of these results are doubtful; see the notes after them.", "values": {"lines_allowed_by_symmetry": 21, "strongest_line_cm-1": null, "strongest_line_percent_of_area": null, "strongest_line_efficiency_1e-9_per_cm_per_sr": null, "total_efficiency_1e-9_per_cm_per_sr": null, "lines": [{"frequency_cm-1": 86, "symmetry": "Ag", "area_percent_of_strongest": null, "kinetic_energy_and_motion": "O 73%"}, {"frequency_cm-1": 133, "symmetry": "Ag", "area_percent_of_strongest": null, "kinetic_energy_and_motion": "O 60%, S 22%; shifts SO₄ groups"}, {"frequency_cm-1": 166, "symmetry": "Ag", "area_percent_of_strongest": null, "kinetic_energy_and_motion": "O 83%; turns SO₄ groups"}, {"frequency_cm-1": 195, "symmetry": "Ag", "area_percent_of_strongest": null, "kinetic_energy_and_motion": "O 67%"}, {"frequency_cm-1": 206, "symmetry": "Ag", "area_percent_of_strongest": null, "kinetic_energy_and_motion": "O 49%, F 37%"}, {"frequency_cm-1": 225, "symmetry": "Ag", "area_percent_of_strongest": null, "kinetic_energy_and_motion": "O 58%, F 26%"}, {"frequency_cm-1": 233, "symmetry": "Ag", "area_percent_of_strongest": null, "kinetic_energy_and_motion": "O 54%, F 22%"}, {"frequency_cm-1": 261, "symmetry": "Ag", "area_percent_of_strongest": null, "kinetic_energy_and_motion": "Li 63%, F 28%"}, {"frequency_cm-1": 301, "symmetry": "Ag", "area_percent_of_strongest": null, "kinetic_energy_and_motion": "Li 44%, O 34%, F 21%"}, {"frequency_cm-1": 357, "symmetry": "Ag", "area_percent_of_strongest": null, "kinetic_energy_and_motion": "Li 61%, F 21%, O 16%"}, {"frequency_cm-1": 424, "symmetry": "Ag", "area_percent_of_strongest": null, "kinetic_energy_and_motion": "F 74%; stretches Co–F"}, {"frequency_cm-1": 446, "symmetry": "Ag", "area_percent_of_strongest": null, "kinetic_energy_and_motion": "O 87%; bends SO₄ groups"}, {"frequency_cm-1": 471, "symmetry": "Ag", "area_percent_of_strongest": null, "kinetic_energy_and_motion": "O 92%; bends SO₄ groups"}, {"frequency_cm-1": 520, "symmetry": "Ag", "area_percent_of_strongest": null, "kinetic_energy_and_motion": "Li 68%, F 18%"}, {"frequency_cm-1": 617, "symmetry": "Ag", "area_percent_of_strongest": null, "kinetic_energy_and_motion": "O 75%, S 21%; bends SO₄ groups"}, {"frequency_cm-1": 634, "symmetry": "Ag", "area_percent_of_strongest": null, "kinetic_energy_and_motion": "O 79%, S 19%; bends SO₄ groups"}, {"frequency_cm-1": 644, "symmetry": "Ag", "area_percent_of_strongest": null, "kinetic_energy_and_motion": "O 76%, S 20%; bends SO₄ groups"}, {"frequency_cm-1": 993, "symmetry": "Ag", "area_percent_of_strongest": null, "kinetic_energy_and_motion": "O 96%; stretches S–O symmetrically"}, {"frequency_cm-1": 1047, "symmetry": "Ag", "area_percent_of_strongest": null, "kinetic_energy_and_motion": "O 58%, S 42%; stretches S–O antisymmetrically"}, {"frequency_cm-1": 1097, "symmetry": "Ag", "area_percent_of_strongest": null, "kinetic_energy_and_motion": "O 55%, S 44%; stretches S–O antisymmetrically"}, {"frequency_cm-1": 1174, "symmetry": "Ag", "area_percent_of_strongest": null, "kinetic_energy_and_motion": "O 56%, S 43%; stretches S–O antisymmetrically"}], "optical_modes_by_where_symmetry_allows_them": {"Raman": "21Ag", "infrared": "24Au"}, "mean_electronic_permittivity_in_PBEsol": null}, "structure": {"cell": {"a": 5.163, "b": 5.433, "c": 7.217, "alpha": 106.47, "beta": 108.25, "gamma": 99.05}, "sites": [["Li", "2i", 0.281, 0.6485, 0.3049], ["Co", "1a", 0, 0, 0], ["Co", "1b", 0, 0, 0.5], ["S", "2i", 0.3231, 0.6441, 0.7525], ["O", "2i", 0.088, 0.646, 0.8292], ["O", "2i", 0.2861, 0.7824, 0.5995], ["O", "2i", 0.3208, 0.3643, 0.6456], ["O", "2i", 0.4027, 0.2314, 0.0729], ["F", "2i", 0.1296, 0.918, 0.2604]], "relaxed_in": "r²SCAN+U (U = 2.3 eV on Co)", "starting_structure": "a calculated one from the Materials Project"}, "ground_state": {"method": "r²SCAN+U", "program": "dft", "energy_above_hull_meV_per_atom": 6, "magnetic_order": "antiferromagnetic"}, "notes_on_the_results": {"notes": ["Those differ slightly, which adds to the error of any difference between the runs, and can by itself fail a check.", "By the unsettled areas, the line of largest area, at 424 cm⁻¹ and of symmetry Ag, has an efficiency of 2480 × 10⁻⁹ per cm and steradian, and 32% of the area of all the lines. Together, they have 7704 × 10⁻⁹ per cm and steradian.", "In the vibration at 424 cm⁻¹, with the largest move of an atom taken as 0.1 Å, the first-order changes of length include +0.02 Å for Li–F (1.82 Å long), −0.07 to +0.02 Å for Li–O (1.99 to 2.03 Å long, and changing most at 1.99) and −0.09 to +0.09 Å for Co–F (1.99 to 2.00 Å long).", "For the three strongest lines by the unsettled areas, the sites with at least 15% of the kinetic energy are: F (74%) in the Ag line at 424 cm⁻¹; S (43%) and O4 (39%) in the Ag line at 1174 cm⁻¹; S (44%) and O1 (34%) in the Ag line at 1097 cm⁻¹. An element's sites are numbered in the structure's order.", "With a least direct gap of only 0.37 eV in PBEsol, the Raman strengths are rough, and in our test a gap of 1.2 eV gave ZnO the wrong strongest line. They grow fast as a gap narrows, so any error in the gap shows in them, and a laser of 2.33 eV that is near the real gap, or above it, gives other strengths, by resonance.", "A separate calculation of its harmonic spectrum, by frozen waves, found no imaginary mode at its own wavevectors."]}, "run_times": {"this_property": ["r²SCAN+U finite-difference Γ-point phonons with their ground state (32 atoms, 36 k-points, spin-polarised): 33 min on 16 vCPUs (AMD EPYC).", "PBEsol single point (32 atoms, 36 k-points, spin-polarised): 26 s on 16 vCPUs (Intel Xeon).", "PBEsol DFPT Raman tensors and χ⁽²⁾ with their ground state (32 atoms, 48 k-points, 4×4×4 k-mesh for the field's response in a reduced basis, spin-polarised): 52 min on 16 vCPUs (Intel Xeon).", "PBEsol single point, 2 runs (32 atoms, spin-polarised): 13 s (36 k-points) and 2.4 min (120 k-points) on 16 vCPUs.", "PBEsol single point with band energies, 2 runs (32 atoms, 120 k-points, spin-polarised): 77 s (bands at 240 k-points) and 2.8 min (bands at 46 k-points) on 16 vCPUs.", "Together these used 25 vCPU-hours."]}}